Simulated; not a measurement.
{"formula": "(NH4)2Pt(C2O4)2·2H2O", "space_group": "P2_1/c", "property": "Bader charges", "method": {"name": "r²SCAN+rVV10, with Bader's analysis of the density", "program": "our DFT code", "known_error": "In our tests on over 100 crystals, our DFT code's and VASP's mean charges of an element differed by 0.01 e in the median, and by about 0.3 e at most, in perchlorates, where our DFT code's match a calculation with all the electrons."}, "notes": ["Sites are numbered by element in the order of the structure's list, and are given only where an element's atoms differ by 0.05 e or more.", "A Bader charge is not an oxidation state: in a salt it's usually smaller, and in an alloy it also counts how the atoms share the space.", "Our own script averages the atoms' charges, and gives any maximum of the density on a bond between two like atoms of a non-metal or metalloid to those atoms.", "The values leave out spin–orbit coupling.", "The remaining notes are on the crystal's structure and ground state.", "In a crystal of molecules, the gap in r²SCAN+rVV10 was typically 35 to 45% narrower than by G₀W₀ in our tests.", "With spin–orbit coupling a gap in r²SCAN+rVV10 is usually too narrow, so it needn't be nearer the real one than the gap without."], "structure": {"cell": {"a": 6.566, "b": 13.854, "c": 6.136, "beta": 108.8}, "sites": [["N", "4e", 0.434, 0.1485, 0.0203], ["H", "4e", -0.0139, 0.2361, 0.9855], ["H", "4e", 0.1189, 0.1745, 0.4667], ["H", "4e", 0.3072, 0.1871, 0.0442], ["H", "4e", 0.3821, 0.1096, 0.8702], ["H", "4e", 0.4536, 0.699, 0.4859], ["H", "4e", 0.4984, 0.6029, 0.3436], ["Pt", "2a", 0, 0, 0], ["C", "4e", 0.2648, 0.6102, 0.8607], ["C", "4e", 0.2514, 0.5097, 0.9615], ["O", "4e", 0.167, 0.6185, 0.6417], ["O", "4e", 0.1119, 0.2265, 0.5704], ["O", "4e", 0.1324, 0.0524, 0.3201], ["O", "4e", 0.3654, 0.6744, 0.9862], ["O", "4e", 0.3522, 0.0074, 0.6642]], "relaxed_in": "r²SCAN+rVV10", "starting_structure": "a calculated one from the Materials Cloud three-dimensional crystals database, as copied in the data set Massive Atomic Diversity"}, "values": {"mean_charges_e": {"N": -1.2, "H": 0.54, "Pt": 0.94, "C": 1.73, "O": -1.2}, "charges_of_unlike_sites_e": {"H1": 0.61, "H2": 0.61, "H3": 0.52, "H4": 0.5, "H5": 0.51, "H6": 0.5, "O1": -1.14, "O2": -1.22, "O3": -1.14, "O4": -1.24, "O5": -1.25}, "mean_basin_volumes_Å3": {"N": 15.2, "H": 2.4, "Pt": 22.2, "C": 4.7, "O": 16.2}}, "ground_state": {"method": "r²SCAN+rVV10", "program": "our DFT code", "energy_above_hull_meV_per_atom": 92, "magnetic_order": "none"}, "run_times": {"this_property": ["Our DFT code, r²SCAN+rVV10 single point with Bader charges (58 atoms, 80 k-points): 18 s on 16 vCPUs (AMD EPYC)."]}}